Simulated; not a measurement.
{"formula": "Al2S3", "space_group": "I4_1/amd", "property": "Bader charges", "method": {"name": "r²SCAN, with Bader's analysis of the density", "program": "our DFT code", "known_error": "In our tests on over 100 crystals, our DFT code's and VASP's mean charges of an element differed by 0.01 e in the median, and by about 0.3 e at most, in perchlorates, where our DFT code's match a calculation with all the electrons."}, "notes": ["Sites are numbered by element in the order of the structure's list, and are given only where an element's atoms differ by 0.05 e or more.", "A Bader charge is not an oxidation state: in a salt it's usually smaller, and in an alloy it also counts how the atoms share the space.", "Our own script averages the atoms' charges, and gives any maximum of the density on a bond between two like atoms of a non-metal or metalloid to those atoms.", "The remaining notes are on the crystal's structure and ground state.", "The gap in r²SCAN is typically 20 to 30% too narrow, by our tests."], "structure": {"origin_choice": 2, "cell": {"a": 7.049, "c": 29.966}, "sites": [["Al", "8c", 0, 0, 0], ["Al", "8e", 0, 0.25, 0.2047], ["Al", "16h", 0, 0.0204, 0.6683], ["S", "16h", 0, 0.0072, 0.7496], ["S", "16h", 0, 0.013, 0.078], ["S", "16h", 0, 0.0192, 0.4131]], "relaxed_in": "r²SCAN", "starting_structure": "a calculated one from the Materials Project"}, "values": {"mean_charges_e": {"Al": 2.36, "S": -1.58}, "charges_of_unlike_sites_e": {"S1": -1.62, "S2": -1.53, "S3": -1.58}, "mean_basin_volumes_Å3": {"Al": 4.8, "S": 27.8}}, "ground_state": {"method": "r²SCAN", "program": "our DFT code", "energy_above_hull_meV_per_atom": 0, "magnetic_order": "none"}, "run_times": {"this_property": ["Our DFT code, r²SCAN single point with Bader charges (40 atoms, 64 k-points): 21 s on 16 vCPUs (AMD EPYC)."]}}